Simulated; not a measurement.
{"formula": "SrLaCuTe3", "space_group": "Cmcm", "property": "relaxed structure and formation energy", "method": {"name": "r²SCAN+rVV10", "program": "dft", "known_error": "On compounds with a large volume per atom in our tests, it missed measured formation enthalpies by 0.06 eV per atom and volumes by 1.7% on average. Its competing phases and elements may have used any of our builds. Put on one zero, their energies agreed within 0.13 meV per atom in nine of ten, but about one magnetic run in fifty ended in another state."}, "notes": ["A learned potential took the relaxation's first steps, and DFT finished it. No distortion of lower symmetry was looked for, except any that an order of spins or orbitals brings, so the crystal may be unstable against one.", "The values with spin–orbit coupling rest on a further run, with no atom moved. All the others leave it out.", "The hull is built from a list of measured and predicted phases of these elements, in the same method. Most of those were relaxed by a learned potential and then loosely by DFT, which in a few left the potential's cell as it was.", "In our tests the cohesive energies of 22 transition metals missed by 0.4 eV per atom on average, and a compound carries its elements' errors in proportion.", "A label such as Te1 counts that element's sites, in the structure's order.", "The formation energy is relative to fcc Sr (ferromagnetic in r²SCAN+rVV10, unlike the real metal; the moments lower that metal by about 8 meV per Sr atom), double hcp La, fcc Cu and trigonal Te.", "Our list of phases has no other structure of this formula, so none was compared.", "r²SCAN+rVV10 puts Cu's and Ag's filled d levels too high, so such a compound's gap is typically 0.6 to 1.1 eV too narrow, and can close.", "With spin–orbit coupling a gap in r²SCAN+rVV10 is usually too narrow, so it needn't be nearer the real one than the gap without."], "caution": "Some of these results are doubtful; see the notes after them.", "structure": {"cell": {"a": 4.43, "b": 14.425, "c": 11.858}, "sites": [["Sr", "4c", 0, 0.2481, 0.25], ["La", "4a", 0, 0, 0], ["Cu", "4c", 0, 0.5302, 0.25], ["Te", "4c", 0, 0.9219, 0.25], ["Te", "8f", 0, 0.3545, 0.5773]], "relaxed_in": "r²SCAN+rVV10", "before_relaxation": {"source": "a calculated one from the Open Quantum Materials Database", "space_group": "Cmcm", "cell": {"a": 4.452, "b": 14.545, "c": 11.898}, "sites": [["Sr", "4c", 0, 0.2479, 0.25], ["La", "4a", 0, 0, 0], ["Cu", "4c", 0, 0.5312, 0.25], ["Te", "4c", 0, 0.9218, 0.25], ["Te", "8f", 0, 0.3545, 0.5756]]}}, "values": {"formation_energy_eV_per_atom": -1.462, "energy_above_hull_meV_per_atom": 39, "cohesive_energy_eV_per_atom": 4.43, "band_gap_eV": 1.07, "gap_is_direct": false, "least_direct_gap_eV": 1.32, "density_g_per_cm3": 5.9, "volume_Å3_per_atom": 31.57, "magnetic_order": "none", "formation_energy_with_spin_orbit_eV_per_atom": -1.454, "band_gap_with_spin_orbit_eV": 0.9, "least_direct_gap_with_spin_orbit_eV": 1.17, "dimensions_of_bonding": 3, "is_polar": false, "nearest_neighbours_Å": {"Cu–Te": 2.64, "La–Te": 3.17, "Sr–Te": 3.34}, "neighbours": {"Sr": "8 Te (2 at 3.34, 4 at 3.36 and 2 at 4.17 Å) and 3 Cu (2 at 3.84 and 1 at 4.07 Å) [1 more Te at 4.71 Å]", "La": "6 Te (2 at 3.17 and 4 at 3.19 Å) [LaTe₆ octahedron]", "Cu": "4 Te (2 at 2.64 and 2 at 2.71 Å) [CuTe₄ tetrahedron, angles 102 to 111°]", "Te1": "2 Cu at 2.71 Å (110° apart), 2 La at 3.17 Å and 2 Sr at 3.34 Å", "Te2": "1 Cu at 2.64 Å, 2 La at 3.19 Å and 3 Sr (2 at 3.36 and 1 at 4.17 Å)"}, "shortest_distances_of_other_pairs_Å": {"La–Cu": 3.73}, "lowest_mixture_of_other_formulas": [{"formula": "LaTe2", "space_group": "P4bm", "share_of_atoms": 0.5, "formation_energy_eV_per_atom": -1.642, "structure_is_from": "the Materials Project"}, {"formula": "SrTe", "space_group": "Fm-3m", "share_of_atoms": 0.333, "formation_energy_eV_per_atom": -2.04, "structure_is_from": "the Materials Project"}, {"formula": "Cu", "share_of_atoms": 0.167}], "energy_above_that_mixture_meV_per_atom": 39}, "notes_on_the_results": {"notes": ["In a separate calculation of its elastic constants at 0 K, a strain lowered the structure's energy, so it came out mechanically unstable. These values are for it undistorted.", "Through its 8 Te, Sr shares faces with 2 Sr, edges with 4 Sr, 6 La and 3 Cu, and corners with 4 La and 4 Cu. Through its 6 Te, La shares edges with 6 Sr, 2 La and 4 Cu, and corners with 4 Sr and 2 La (La–Te–La 138°). Through its 4 Te, Cu shares edges with 3 Sr and 4 La, and corners with 4 Sr and 2 Cu (Cu–Te–Cu 110°).", "No moments survive from a start with parallel spins.", "The band gap is indirect, from Γ to the zone-boundary point k = (0, 1, 0). The least direct gap lies at a point near k = (0, 0.74, 0). Here k is in the reciprocal axes of the conventional cell."]}, "run_times": {"relaxation_and_ground_state": ["The learned potential PET-MAD, first guess at the structure, which DFT may not use (12 atoms): 10 s on 4 vCPUs (AMD EPYC).", "r²SCAN+rVV10 single point, 3 runs (12 atoms): from 13 s (24 k-points) to 19 s (120 k-points) on 4 vCPUs (AMD EPYC), summing to 51 s.", "r²SCAN+rVV10 relaxation (12 atoms, 24 k-points, 6 steps): 29 s on 4 vCPUs (AMD EPYC).", "r²SCAN+rVV10 single point with band energies (12 atoms, 24 k-points, bands at 56 k-points): 12 s on 16 vCPUs (AMD EPYC).", "r²SCAN+rVV10 single point with band energies, 2 runs (12 atoms, 24 k-points): 15 s (bands at 8 k-points) and 19 s (bands at 16 k-points) on 4 vCPUs (AMD EPYC).", "r²SCAN+rVV10+SOC single point with band energies, 2 runs (12 atoms, 24 k-points): 21 s (bands at 12 k-points) and 29 s (with a search for the band edges over many further k-points) on 16 vCPUs (AMD EPYC).", "Together these used 25 vCPU-minutes."]}}